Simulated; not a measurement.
{"formula": "K4Cr2O7", "space_group": "C2", "property": "relaxed structure and formation energy", "method": {"name": "r²SCAN+U (U = 1 eV on Cr)", "program": "dft", "known_error": "On oxides and halides with a U in our tests, it missed measured formation enthalpies by 0.03 eV per atom and volumes by 1% on average. Its competing phases and elements may have used any of our builds. Put on one zero, their energies agreed within 0.13 meV per atom in nine of ten, but about one magnetic run in fifty ended in another state."}, "notes": ["A learned potential took the relaxation's first steps, and DFT finished it. No distortion of lower symmetry was looked for, except any that an order of spins or orbitals brings, so the crystal may be unstable against one.", "The hull is built from a list of measured and predicted phases of these elements, in the same method. Most of those were relaxed by a learned potential and then loosely by DFT, which in a few left the potential's cell as it was.", "The energies of the metals with a U, and of O₂, F₂ and Cl₂, each have a shift that is fitted to measured formation enthalpies.", "A label such as K1 counts that element's sites, in the structure's order.", "The formation energy is relative to bcc K, Cr's fitted energy and O₂'s fitted energy.", "r²SCAN+U can choose the wrong magnetic order, or give one to a crystal that really has none.", "With a U, an order of the d orbitals can distort a crystal far more than it really does."], "caution": "Some of these results are doubtful; see the notes after them.", "structure": {"cell": {"a": 10.167, "b": 6.218, "c": 7.153, "beta": 102.74}, "sites": [["K", "2a", 0, 0, 0], ["K", "2b", 0, 0.9962, 0.5], ["K", "4c", 0.1754, 0.5159, 0.704], ["Cr", "4c", 0.136, 0.5016, 0.1993], ["O", "2a", 0, 0.5437, 0], ["O", "4c", 0.0909, 0.2809, 0.3069], ["O", "4c", 0.1355, 0.7163, 0.3389], ["O", "4c", 0.2202, 0.9487, 0.8663]], "relaxed_in": "r²SCAN+U (U = 1 eV on Cr)", "before_relaxation": {"source": "a guess, made by putting other elements into another crystal's structure, and relaxing or resizing it with learned potentials", "space_group": "C2/m", "cell": {"a": 10.303, "b": 6.18, "c": 7.151, "beta": 102.17}, "sites": [["K", "2a", 0, 0, 0], ["K", "2c", 0, 0, 0.5], ["K", "4i", 0.3247, 0, 0.2903], ["Cr", "4i", 0.3628, 0, 0.801], ["O", "2b", 0, 0.5, 0], ["O", "4i", 0.2148, 0, 0.8631], ["O", "8j", 0.1171, 0.2759, 0.3216]]}}, "values": {"formation_energy_eV_per_atom": -2.01, "energy_above_hull_meV_per_atom": 59, "band_gap_eV": 0.67, "gap_is_direct": true, "least_direct_gap_eV": 0.67, "density_g_per_cm3": 2.8, "volume_Å3_per_atom": 16.96, "magnetic_order": "ferromagnetic", "kind_of_order_is_decided_in_this_method": false, "net_moment_μB_per_formula_unit": 2.0, "dimensions_of_bonding": 3, "is_polar": true, "nearest_neighbours_Å": {"Cr–O": 1.66, "K–O": 2.54}, "neighbours": {"K1": "7 O at 2.64 to 3.07 Å [1 more O at 3.38 Å]", "K2": "6 O (2 at 2.54, 2 at 2.64 and 2 at 3.06 Å) [KO₆ octahedron, uneven bonds, angles 84 to 104°]", "K3": "9 O at 2.74 to 3.35 Å [1 more O at 3.71 Å]", "Cr": "4 O at 1.66 to 1.77 Å [CrO₄ tetrahedron, angles 104 to 116°]", "O1": "2 Cr at 1.77 Å (163° apart) and 3 K (1 at 2.84 and 2 at 3.06 Å)", "O2 and O3": "1 Cr at 1.67 to 1.69 Å and 5 K at 2.54 to 3.35 Å", "O4": "1 Cr at 1.66 Å and 4 K at 2.64 to 3.06 Å"}, "shortest_distances_of_other_pairs_Å": {"K–Cr": 3.39, "Cr–Cr": 3.51, "K–K": 3.51}, "lowest_mixture_of_other_formulas": [{"formula": "K2CrO4", "space_group": "Pnma", "share_of_atoms": 0.462, "formation_energy_eV_per_atom": -2.085, "structure_is_from": "the Materials Project"}, {"formula": "K3CrO4", "space_group": "Pnma", "share_of_atoms": 0.44, "formation_energy_eV_per_atom": -2.002, "structure_is_from": "Alexandria"}, {"formula": "KCr3O5", "space_group": "C2/m", "share_of_atoms": 0.099, "formation_energy_eV_per_atom": -2.288, "structure_is_by_analogy": true}], "energy_above_that_mixture_meV_per_atom": 59}, "notes_on_the_results": {"notes": ["The crystal's relaxation began in space group C2/m with 13 atoms in the primitive cell, and didn't keep that symmetry.", "Through its 4 O, Cr shares a corner with 1 Cr (Cr–O–Cr 163°). That count leaves out K.", "No other structure of this formula was found to lie lower.", "The magnetic order is undecided, since the lowest states are too close to rank with confidence.", "The gap depends on the order: in r²SCAN+U and on the same k-points, another state, with opposed spins and no net moment, has a gap that is 0.10 eV wider.", "Occupations of the d shells' natural orbitals, out of 1 for each spin, with U = 1 eV on Cr: Cr, majority 0.90, 0.51, 0.44, 0.43, 0.37 and minority 0.40, 0.39, 0.34, 0.33, 0.28.", "The electrons with a U may settle in several states, and this is the lowest that a search found in this cell. The orbitals with a U have less symmetry than the starting structure, and the atoms were free to follow.", "The band gap is direct, at the zone-boundary point k = (1, 0, 0). Both edges of the gap belong to the majority spin. Here k is in the reciprocal axes of the conventional cell.", "In our tests on oxides of tetravalent or pentavalent Cr, so narrow a gap in r²SCAN with a U was typically a quarter of HSE06's. So it may be several times too narrow, though the only one that we could set against measurement was too wide."]}, "run_times": {"relaxation_and_ground_state": ["The learned potential PET-OMat, first guess at the structure, which DFT may not use (13 atoms): 6 s on 4 vCPUs (AMD EPYC).", "r²SCAN+U single point, 15 runs (13 atoms): from 15 s (48 k-points, light settings) to 95 s (48 k-points, spin-polarised) on 4 vCPUs (Intel Xeon), summing to 8.4 min.", "r²SCAN+U single point, 35 runs (spin-polarised): from 7 s (13 atoms, 64 k-points, light settings) to 5.6 min (52 atoms, 60 k-points) on 16 vCPUs, summing to 21 min.", "r²SCAN+U search for the lowest filling of the orbitals, 4 runs (spin-polarised, light settings): from 64 s (26 atoms, 6 k-points) to 6.1 min (13 atoms, 16 k-points) on 4 vCPUs (Intel Xeon), summing to 13 min.", "r²SCAN+U relaxation, 13 runs (spin-polarised): from 18 s (13 atoms, 84 k-points, 5 steps) to 8.6 min (26 atoms, 120 k-points, 20 steps) on 16 vCPUs, summing to 19 min.", "r²SCAN+U relaxation, unconverged (52 atoms, 24 k-points, spin-polarised, 30 steps): 12 min on 16 vCPUs (Intel Xeon).", "r²SCAN+U single point with band energies, 3 runs (13 atoms, 210 k-points, spin-polarised): from 35 s (bands at 321 k-points) to 66 s (bands at 53 k-points) on 16 vCPUs, summing to 2.4 min.", "Together these used 16 vCPU-hours."]}}